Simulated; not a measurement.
{"formula": "MgZnSe2", "space_group": "P3m1", "property": "Seebeck coefficient against doping and temperature", "of": {"carriers": "electrons"}, "method": {"name": "Boltzmann equation at a constant relaxation time, on HSE06's bands with spin–orbit coupling, as our own script fitted them to its levels and r²SCAN's", "program": "The DFT code and BoltzTraP2 26.3.1", "known_error": "In our only tests with gaps over 1 eV in r²SCAN, on three oxides and TiCoSb, whose gaps reach 2.2 eV, it fell short of all 14 measured coefficients, typically by a third."}, "notes": ["BoltzTraP2 interpolated the bands from 116 k-points that symmetry leaves distinct, and misses further points near the edges by about 1 meV.", "Each mass is that of one parabolic band with as many electrons and the same conductivity or Seebeck coefficient.", "The values without an axis are for grains of all orientations side by side.", "While one sign of carrier conducts, the coefficient depends on how the relaxation time changes with energy, and not on its length. The second set of values has scattering in proportion to the density of states, which in doped crystals missed measurements by more, nearly always falling short, and sometimes had the wrong sign.", "The highest power factor is sought among the dopings of 10¹⁷ to 10²¹ per cm³ that give the coefficient the carriers' own sign, and leave the Fermi level within 0.5 eV of the gap.", "Doping only moves the Fermi level in the static crystal's bands, which is crude at 10²¹ per cm³. Phonon drag and polarons are left out, and whether the crystal can be so doped or so heated isn't calculated.", "The remaining notes are on the crystal's structure and ground state.", "The gap in r²SCAN+rVV10 is typically 20 to 30% too narrow, by our tests."], "caution": "Some of these results are doubtful; see the notes after them.", "values": {"net_doping_per_cm3": [1e+18, 1e+19, 1e+20, 1e+21], "seebeck_coefficient_microvolt_per_K": {"300 K": [-264, -100, -26, null], "600 K": [-354, -170, -52, null], "900 K": [-408, -218, -76, null]}, "seebeck_coefficient_with_scattering_by_density_of_states_microvolt_per_K": {"300 K": [-216, -67, -10, null], "600 K": [-302, -124, -21, null], "900 K": [-353, -166, -34, null]}, "seebeck_coefficient_by_axis_microvolt_per_K": {"a": {"300 K": [-265, -101, -26, null], "600 K": [-354, -170, -52, null], "900 K": [-409, -219, -77, null]}, "c": {"300 K": [-264, -100, -25, null], "600 K": [-353, -168, -49, null], "900 K": [-406, -216, -73, null]}}, "conductivity_over_relaxation_time_1e18_per_ohm_m_s": {"300 K": [0.17, 1.6, 13, null], "600 K": [0.16, 1.5, 12, null], "900 K": [0.15, 1.5, 12, null]}, "conductivity_over_relaxation_time_by_axis_1e18_per_ohm_m_s": {"a": {"300 K": [0.18, 1.7, 14, null], "600 K": [0.17, 1.6, 14, null], "900 K": [0.16, 1.6, 13, null]}, "c": {"300 K": [0.14, 1.4, 10, null], "600 K": [0.13, 1.3, 10, null], "900 K": [0.13, 1.2, 9.9, null]}}, "fermi_level_above_the_conduction_band_bottom_eV": {"300 K": [-0.01, 0.09, 0.41, null], "600 K": [-0.08, 0.07, 0.4, null], "900 K": [-0.17, 0.03, 0.39, null]}, "conductivity_mass_in_electron_masses": {"300 K": [0.17, 0.18, 0.22, null], "600 K": [0.18, 0.19, 0.23, null], "900 K": [0.19, 0.19, 0.23, null]}, "seebeck_mass_in_electron_masses": {"300 K": [0.16, 0.17, 0.19, null], "600 K": [0.17, 0.17, 0.19, null], "900 K": [0.17, 0.17, 0.19, null]}, "highest_power_factor_over_relaxation_time_1e10_W_per_m_K2_s": {"300 K": 1.7, "600 K": 4.5, "900 K": 8.1}, "doping_at_that_power_factor_per_cm3": {"300 K": 6e+18, "600 K": 2e+19, "900 K": 3e+19}, "seebeck_coefficient_at_that_power_factor_microvolt_per_K": {"300 K": -130, "600 K": -136, "900 K": -137}, "gap_of_these_bands_eV": 2.64}, "structure": {"cell": {"a": 4.086, "c": 6.706}, "sites": [["Mg", "1a", 0, 0, 0], ["Zn", "1b", "1/3", "2/3", 0.4989], ["Se", "1a", 0, 0, 0.6157], ["Se", "1b", "1/3", "2/3", 0.1341]], "relaxed_in": "r²SCAN+rVV10", "starting_structure": "a calculated one from the Open Quantum Materials Database"}, "ground_state": {"method": "r²SCAN+rVV10", "program": "dft", "energy_above_hull_meV_per_atom": 33, "magnetic_order": "none"}, "notes_on_the_results": {"notes": ["The bands are r²SCAN's, corrected by a fit to HSE06's own levels at 58 k-points. Near the edges the fit misses a point that is left out of it by about 1 meV, on average.", "The bands have a gap of 2.64 eV, against a gap of 2.16 eV in r²SCAN with spin–orbit coupling.", "Within 0.3 eV of their bottom, the conduction bands have minima at Γ (one valley).", "A null Seebeck coefficient at one doping is where the Fermi level would lie over 0.5 eV beyond the gap, which wasn't calculated.", "The remaining notes are on the crystal's structure and ground state.", "Another structure of this formula, one from Alexandria in space group Pna2_1, lies 9 meV per atom below the crystal."]}, "run_times": {"this_property": ["r²SCAN single point, 2 runs (4 atoms): 5 s (450 k-points) and 6 s (144 k-points) on 4 vCPUs (AMD EPYC).", "r²SCAN single point with band energies, 2 runs (4 atoms, 144 k-points): 4 s (bands at 4 k-points) and 6 s (bands at 82 k-points) on 4 vCPUs (AMD EPYC).", "r²SCAN+SOC single point with band energies, 5 runs (4 atoms, 144 k-points): from 11 s (bands at 12 k-points) to 18 s (bands at 54 k-points) on 4 vCPUs (AMD EPYC), summing to 72 s.", "Gaussian-process model of a hybrid's correction to the bands, 3 runs: 1 to 2 s each on 4 vCPUs (AMD EPYC), summing to 5 s.", "HSE06+SOC single point with band energies, 2 runs (4 atoms, 75 k-points, light settings): 77 s (bands at 26 k-points) and 87 s (bands at 20 k-points) on 16 vCPUs (AMD EPYC).", "BoltzTraP2, band interpolation and Boltzmann transport (4 atoms, 12 bands, 116 irreducible k-points): 17 s on 4 vCPUs (AMD EPYC).", "BoltzTraP2, band interpolation and search for valleys (4 atoms, 12 bands, 116 irreducible k-points): 18 s on 4 vCPUs (AMD EPYC).", "Together these used 53 vCPU-minutes."]}}